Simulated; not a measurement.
{"formula": "Al0.933Co0.067P", "space_group": "F-43m", "property": "random alloy", "of": {"alloy": "Al1-xCoxP", "x": 0.067}, "method": {"name": "r²SCAN on a special quasirandom cell of 60 atoms, at 0 K and without the entropy of mixing", "program": "The DFT code (the second only in the runs whose times name it), and icet 4.0 for the arrangement", "known_error": "We have no test on such alloys, and in our tests on six alloys of two metals, the mixing energy missed the measured or fitted one by 17 meV per atom on average, and by 48 in Cu–Au."}, "notes": ["In our tests two codes' mixing energies differed by up to 1.3 meV per atom, which here would be 0.04 eV in the interaction parameter.", "In our tests on metals, r²SCAN made strong magnets' moments 14% too large on average, and gave moments to many that have no magnetic order, which can also shift a mixing energy.", "Without a U, r²SCAN's gap in a compound with moments on an open d shell can be several times too narrow, or missing.", "The cell holds only 2 Co atoms, so it is a rough stand-in for a random alloy.", "The distances are means over each shared site's 4 nearest atoms.", "Our list of phases has no other structure of this formula, so none was compared.", "r²SCAN puts the magnetic metals Cr, Fe and Co too low in energy beside many of their compounds, so one that has been made can seem unstable, most of all where that element is among its competing phases. In our tests, the formation energies of CoSb, Co₂P, Zr₂Co, HfCo₂, FeGe, FeSi and Cr₃Si lay about 0.1 to 0.2 eV per atom above measured ones, but those of Pt's alloys with Cr or Fe (CrPt₃, FePt, FePt₃ and Fe₃Pt) lay about as far below."], "values": {"mixing_energy_meV_per_atom": 36.6, "interaction_parameter_eV_per_shared_site": 1.176, "formation_energy_eV_per_atom": -0.665, "net_spin_moment_μB_per_atom": 0.07, "mean_sizes_of_spin_moments_in_atomic_spheres_μB": {"Co": 1.71}, "density_g_per_cm3": 2.45, "volume_Å3_per_atom": 20.33, "volume_above_vegards_law_percent": 0.9, "mean_nearest_neighbour_distances_Å": {"Al–P": 2.37, "Co–P": 2.27}}, "structure": {"cell": {"a": 5.459}, "sites": [[{"Al": 0.933, "Co": 0.067}, "4a", 0, 0, 0], ["P", "4c", 0.25, 0.25, 0.25]], "relaxed_in": "r²SCAN", "starting_structure": "one between the relaxed AlP and CoP, both begun in the structure of AlP, which is a measured one from the Crystallography Open Database"}, "ground_state": {"method": "r²SCAN", "program": "dft", "energy_above_hull_meV_per_atom": 64}, "notes_on_the_results": {"notes": ["The cell has no gap in r²SCAN, so HSE06 wasn't run.", "Among measured and predicted phases the hull is of AlP (F-43m) and CoP (Pnma), and lies 27 meV per atom below the end members in this structure, from which the mixing energy is taken.", "The mixing energy takes the end members on the cell's own k-points, and would be 36.6 meV per atom with them on their usual meshes. In our tests on small cells of metals, the k-points left errors of up to 4 meV per atom in the mixing energy.", "Neither end member was found to have moments. The cell was first relaxed without spin, and then again from 3 μB on each Co, all parallel. That ended 12.0 meV per atom lower, and gives the values. No other start was tried, so a lower state may exist. A run without spin in both builds of the DFT code puts its energy on the end members' scale, which shifts it by 0.02 meV per atom.", "The structure is the supercell's average, in AlP's symmetry, and the atoms lie up to 0.13 Å from its sites. A learned potential took the relaxation's first steps, and DFT finished it.", "The formation energy is relative to fcc Al, ferromagnetic fcc Co (lower in r²SCAN than its usual form) and black P (measured enthalpies start from red P or else from white P, which lies higher)."]}, "run_times": {"this_property": ["The learned potential PET-MAD, first guess at the structure, which DFT may not use (2 atoms): 13 s on 4 vCPUs (AMD EPYC).", "r²SCAN single point, 10 runs: from 1 s (2 atoms, 12×12×12 k-mesh, light settings) to 80 s (4 atoms, 864 k-points, spin-polarised, light settings) on 4 vCPUs, summing to 2.3 min.", "r²SCAN single point (60 atoms, 96 k-points): 3.5 min on 16 vCPUs (Intel Xeon).", "r²SCAN relaxation, 8 runs (2 atoms): from 4 s (6×6×6 k-mesh, 4 steps) to 74 s (9×9×9 k-mesh, spin-polarised, 6 steps) on 4 vCPUs, summing to 4.6 min.", "r²SCAN relaxation (60 atoms, 36 k-points, 6 steps): 12 min on 16 vCPUs (AMD EPYC).", "r²SCAN single point with band energies, 5 runs (2 atoms): from 1 s (6×6×6 k-mesh, bands at 27 k-points) to 4 s (11×11×11 k-mesh, bands at 232 k-points) on 4 vCPUs (Intel Xeon), summing to 12 s.", "The learned potential PET-OMat, first guess at the structure, which DFT may not use (2 atoms): 8 s on 4 vCPUs (AMD EPYC).", "The learned potential PET-MAD, relaxations of the shaken end members, with the choice of their supercell (60 atoms): 56 s on 4 vCPUs (AMD EPYC).", "icet and the learned potential PET-MAD, search for a special quasirandom structure, and its relaxation to start DFT from (60 atoms): 32 s on 4 vCPUs (AMD EPYC).", "r²SCAN single point, 4 runs: from 16 s (2 atoms, 2,880 k-points) to 9.6 min (60 atoms, 96 k-points, spin-polarised) on 16 vCPUs (Intel Xeon), summing to 12 min.", "r²SCAN single point (60 atoms, 36 k-points): 3.5 min on 4 vCPUs (Intel Xeon).", "r²SCAN relaxation (60 atoms, 36 k-points, spin-polarised, 5 steps): 4.7 min on 16 vCPUs (Intel Xeon).", "Together these used 9.4 vCPU-hours.", "Its runs, timed or not, include those on its pure end members."]}}